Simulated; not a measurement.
{"formula": "KNaRe2O8", "space_group": "C2/m", "property": "spin–orbit splittings at the band edges", "method": {"name": "r²SCAN with spin–orbit coupling", "program": "dft", "known_error": "In our tests on 11 semiconductors with no atom heavier than tellurium, r²SCAN's split-off energies were typically 5% under the measured ones (in Carrier and Wei, arXiv:cond-mat/0403409), while its gaps are usually too narrow, and its spin splittings have had only one test against measurement (Sakano et al., arXiv:1205.3005)."}, "notes": ["The bands, and so the gap, were made self-consistent with spin–orbit coupling, with no atom moved.", "The crystal has an inversion, which with time reversal keeps every level twofold, so no band's spins are split.", "Coordinates of k are in the reciprocal axes of the conventional cell.", "The remaining notes are on the crystal's structure and ground state.", "The gap in r²SCAN is typically 20 to 30% too narrow, by our tests."], "structure": {"cell": {"a": 10.671, "b": 5.874, "c": 6.807, "beta": 111.46}, "sites": [["K", "2a", 0, 0, 0], ["Na", "2d", 0, 0.5, 0.5], ["Re", "4i", 0.2113, 0, 0.6802], ["O", "4i", 0.1551, 0, 0.4078], ["O", "4i", 0.3853, 0, 0.7783], ["O", "8j", 0.1475, 0.2381, 0.761]], "relaxed_in": "r²SCAN", "starting_structure": "a calculated one from the Alexandria database"}, "values": {"r²SCAN_gap_without_the_coupling_eV": 4.75, "r²SCAN_gap_with_the_coupling_eV": 4.72, "valence_top_at": "zone-boundary point k = (0, 0, 0.5)", "conduction_bottom_at": "zone-boundary point k = (0.5, 0.5, −0.5)", "valence_spin_splitting_meV": 0, "valence_spin_splitting_coefficient_α_eV_Å": 0, "conduction_spin_splitting_meV": 0, "conduction_spin_splitting_coefficient_α_eV_Å": 0}, "ground_state": {"method": "r²SCAN", "program": "dft", "energy_above_hull_meV_per_atom": 50, "magnetic_order": "none"}, "notes_on_the_results": {"notes": ["Without the coupling, neither edge is a threefold level that lies clear of the other bands, so no split-off energy is given."]}, "run_times": {"this_property": ["r²SCAN+SOC single point with band energies (12 atoms, 48 k-points, with a search for the band edges over many further k-points): 12 s on 16 vCPUs (Intel Xeon)."]}}